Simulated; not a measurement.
{"formula": "Ag4ZnIn2", "space_group": "C2/m", "property": "plasma frequency and Fermi velocity", "method": {"name": "r²SCAN", "program": "The DFT code and BoltzTraP2 26.3.1", "known_error": "In our tests on 28 metals, its plasma frequencies missed the measured ones by 13% in the median and were mostly too high, most of all in the magnets Fe and FeSn, at 1.7 and 2.6 times the measured."}, "notes": ["BoltzTraP2 interpolated the bands from 3325 irreducible k-points. The sums over the Fermi surface are at 300 K, without spin–orbit coupling. The plasma frequency is Drude's, unscreened. All electrons are taken to have one mean free path λ, which isn't calculated. Correlations that make electrons heavier are left out."], "structure": {"cell": {"a": 11.88, "b": 3.045, "c": 7.452, "beta": 93.84}, "sites": [["Ag", "4i", 0.078, 0, 0.3671], ["Ag", "4i", 0.3244, 0, 0.9002], ["Zn", "2a", 0, 0, 0], ["In", "4i", 0.3498, 0, 0.3106]], "relaxed_in": "r²SCAN", "starting_structure": "a calculated one from the Alexandria database"}, "values": {"plasma_frequency_eV": 6.67, "rms_fermi_velocity_1e5_m_per_s": 11.0, "resistivity_times_mean_free_path_1e-16_ohm_m2": 13.0, "lowest_plasma_frequency_eV": 5.55, "highest_plasma_frequency_eV": 7.35, "resistivity_times_mean_free_path_along_best_axis_1e-16_ohm_m2": 11.1, "resistivity_times_mean_free_path_along_worst_axis_1e-16_ohm_m2": 18.1}, "ground_state": {"method": "r²SCAN", "program": "dft", "energy_above_hull_meV_per_atom": 65, "magnetic_order": "none"}, "notes_on_the_results": {"notes": ["The plasma frequency is 7.35 eV at 2° from [101], 6.97 along b and 5.55 at 28° from [10−1], with a root mean square of 6.67. On their own k-mesh, these sums have 0.27 states per eV and atom at the Fermi level.", "The resistivity times λ is 11.1 × 10⁻¹⁶ Ω m² along [101], 11.6 along b and 18.1 at 26° from [10−1], with a harmonic mean of 13.0."]}, "run_times": {"this_property": ["r²SCAN single point with band energies, 9 runs (7 atoms, 400 k-points): from 10 s (bands at 168 k-points) to 24 s (bands at 1,169 k-points) on 16 vCPUs, summing to 2.3 min.", "BoltzTraP2, band interpolation and Boltzmann transport, 3 runs (7 atoms, 4 bands): from 9 s (481 irreducible k-points) to 11 s (1,169 irreducible k-points) on 4 vCPUs (AMD EPYC), summing to 30 s.", "BoltzTraP2, band interpolation and Boltzmann transport (7 atoms, 4 bands, 3,325 irreducible k-points): 29 s on 32 vCPUs (AMD EPYC).", "Together these used 55 vCPU-minutes."]}}